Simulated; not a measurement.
{"formula": "Mg5PdAu6", "space_group": "Immm", "property": "orbital make-up of the electronic states", "method": {"name": "r²SCAN, with Löwdin's projections of the states", "program": "our DFT code", "known_error": "In our tests on 61 crystals, our DFT code and VASP agreed within 0.05 eV on a centre and 1 point on a share nine times in ten, but another choice of orbitals often changes a share by 10 to 60% of itself, and typically moves a centre by 0.1 eV, or by 0.3 for an early metal's d and 0.7 for a metal's p."}, "notes": ["Our DFT code projects the states on free atoms' orbitals, made orthogonal by Löwdin's method, and our own script averages over energy, so counts and shares are approximate.", "A shell's centre is the mean energy of the middle 80% of its filled states, over all its element's atoms, and its marks are the means around their 10% and 90% points. Its count includes its share of the bonds, so a formally empty shell has one too.", "Energies are from the Fermi level, and states are counted down to −12 eV. A shell may have gaps between its marks, so its centre is a mean and needn't be a level. Weight in a distant band can pull a mark far out, and the centre too.", "Densities of states are of both spins, and are converged to about 5%, except beside narrow peaks and in dips. Those at the Fermi level are averaged over about 0.1 eV, so beside a steep edge they take in its tail.", "These states are calculated without spin–orbit coupling, which would split Au 5d."], "caution": "Some of these results are doubtful; see the notes after them.", "values": {"filled_shells": {"Pd 4d": {"electrons_per_atom": 9.5, "centre_eV": -2.42, "lower_mark_eV": -5.0, "upper_mark_eV": -1.4}, "Au 5d": {"electrons_per_atom": 9.8, "centre_eV": -4.97, "lower_mark_eV": -6.1, "upper_mark_eV": -3.5}}, "states_at_the_fermi_level_per_eV_per_atom": 0.29, "mean_states_per_eV_per_atom_in_ranges_from_the_fermi_level": {"−1.5 to 0 eV": 0.31, "−0.3 to 0 eV": 0.3, "0 to 0.3 eV": 0.27, "0 to 1.5 eV": 0.26}, "shares_at_the_fermi_level_percent": {"Au 5d": 9, "Pd 4d": 8, "the rest": 83}, "states_at_the_fermi_level_per_eV_per_atom_of_its_element": {"Pd 4d": 0.27, "Au 5d": 0.053}}, "structure": {"cell": {"a": 4.463, "b": 6.862, "c": 13.421}, "sites": [["Mg", "2a", 0, 0, 0], ["Mg", "4i", 0, 0, 0.345], ["Mg", "4j", 0.5, 0, 0.1715], ["Pd", "2d", 0.5, 0, 0.5], ["Au", "4h", 0, 0.2669, 0.5], ["Au", "8l", 0, 0.2429, 0.1686]], "relaxed_in": "r²SCAN", "starting_structure": "a calculated one from the Alexandria database"}, "ground_state": {"method": "r²SCAN", "program": "our DFT code", "energy_above_hull_meV_per_atom": 26, "magnetic_order": "none"}, "notes_on_the_results": {"notes": ["Within 1.5 eV of the Fermi level the density of states, per eV and atom and averaged over about 0.1 eV, is highest (0.46) at the lower end of that range. Within 1.5 eV of the Fermi level it is lowest (0.24) at +1.20 eV.", "The rest of the states lies in shells that aren't named, such as most elements' outer s, or in no orbital, as between the atoms. At the Fermi level it is so large that the named shells are a poor description. Most metals' empty p shells aren't projected on, so their neighbours' counts and shares take in part of that weight."]}, "run_times": {"this_property": ["Our DFT code, r²SCAN single point with density of states (12 atoms, 9×9×9 k-mesh, 16×16×16 k-mesh for the density of states): 66 s on 16 vCPUs (AMD EPYC)."]}}